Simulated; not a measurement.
{"material": "amorphous Si₀.₆Ca₀.₄O₁.₆ on GaN", "family": "amorphous insulators on GaN and silicon carbide", "design": {"channel": "GaN", "host": "Si", "guest": "Ca", "share": 0.4, "nitrogen": 0}, "what": "one cell of amorphous Si₀.₆Ca₀.₄O₁.₆", "formula": "Ca18O72Si27", "method": "Quenched from the melt with the learned potential PET-MAD, which also gave the vibrations, and relaxed with its cell in r²SCAN (our DFT code). The gap with vibrations is from one snapshot, so its difference from the gap at rest is noisy. A gap is at Γ. It passes over one filled level for every 20 anions, and up to as many empty ones that are spread over fewer than ten atoms. The optical permittivity is from r²SCAN in VASP.", "check_against_measurements": {"summary": "Barriers for holes were compared with 18 photoemission values from three groups, mostly of simple oxides on GaN. A change of insulator within one group's values was 0.63 eV off, against 1.03 eV for predicting no change, but among the metal oxides alone it was hardly better than predicting no change. Barriers for electrons failed the same check (1.6 eV off, no better than no change), and oxynitrides, the interface's own dipole and the other properties are unchecked.", "properties": {"barrier for holes": {"bar": "missed, with an error in a change of 0.63 eV, where 0.5 was allowed and predicting no change gives 1.03", "least_change_taken_as_resolved": "0.65 eV"}}, "failed": {"barrier for electrons": "an error in a change of 1.63 eV, against a bar of 0.50 and 1.60 for predicting no change"}}, "known_limit": "Against 12 measured cases on GaN and SiC, ten of this method's conduction edges were within about 0.8 eV, as often high as low. MgO's was about 3 eV too low, and that of an oxide of Al and Ti 1.5 eV too high. So a change in the barrier for electrons between insulators was no better than predicting none.", "caveats": ["By our own rule, a cell is partly crystallised if its cations' strongest Bragg peak is over half a perfect crystal's. Glassy ones have 0.15 to 0.4 of it, and some lie between.", "The hybrid's gaps of these glasses can miss those of real films by about 2 eV either way. Silica's is 9.9 eV against a measured 8.9 (Afanas'ev and Stesmans, 2000), and MgO's barriers on GaN are 2.3 eV for holes and 0.1 for electrons, against a measured 1.2 and 2.8 (Supardan and colleagues, 2019)."], "quench_ps": 14.1, "partly_crystallised": false, "density_g_cm3": 2.57, "optical_permittivity_zz": 2.472, "gap_ev": {"r2scan": 4.808, "hse06": 5.885, "dielectric_dependent_pbe0": 8.131, "dielectric_dependent_pbe0_with_vibrations": 7.926}, "cations": {"Ca": {"anions_around": 5.556, "median_bond_angstrom": 2.361}, "Si": {"anions_around": 4.0, "median_bond_angstrom": 1.63}}, "largest_force_left_ev_angstrom": 0.022, "structure_from_learned_potential": {"lattice_angstrom": [[11.993, 0.0, 0.0], [0.0, 11.993, 0.0], [0.0, 0.0, 11.993]], "sites_fractional": [["O", 0.8077, 0.2201, 0.3087], ["Ca", 0.2718, 0.1214, 0.8974], ["O", 0.4682, 0.0743, 0.0765], ["O", 0.5254, 0.9581, 0.2401], ["Si", 0.9095, 0.7734, 0.0272], ["O", 0.7095, 0.2943, 0.8505], ["Si", 0.6404, 0.3467, 0.5141], ["Si", 0.6536, 0.4157, 0.874], ["Si", 0.6878, 0.2754, 0.2727], ["O", 0.3271, 0.5451, 0.4691], ["O", 0.1495, 0.6884, 0.1578], ["Ca", 0.4062, 0.3839, 0.421], ["O", 0.3089, 0.758, 0.9346], ["Si", 0.548, 0.8754, 0.3461], ["O", 0.3522, 0.0117, 0.4226], ["O", 0.1979, 0.5258, 0.6492], ["Ca", 0.226, 0.59, 0.0033], ["Si", 0.2345, 0.7588, 0.8183], ["O", 0.6599, 0.9596, 0.0666], ["Si", 0.3227, 0.1361, 0.3839], ["O", 0.9887, 0.5166, 0.7351], ["O", 0.5269, 0.4756, 0.1972], ["O", 0.4204, 0.8157, 0.3638], ["O", 0.7856, 0.0119, 0.2493], ["O", 0.6172, 0.3142, 0.3809], ["Si", 0.1184, 0.531, 0.7581], ["O", 0.7052, 0.5977, 0.1375], ["O", 0.9623, 0.7944, 0.6555], ["Si", 0.1228, 0.3101, 0.8678], ["O", 0.346, 0.4752, 0.0551], ["O", 0.393, 0.1137, 0.7585], ["Si", 0.2028, 0.5258, 0.5111], ["O", 0.1808, 0.2428, 0.7664], ["O", 0.1767, 0.2636, 0.9851], ["O", 0.6096, 0.1872, 0.2067], ["O", 0.7838, 0.9375, 0.6878], ["O", 0.8199, 0.0825, 0.4741], ["Ca", 0.1828, 0.3596, 0.1463], ["Si", 0.4137, 0.4133, 0.1488], ["O", 0.112, 0.0512, 0.1669], ["O", 0.1879, 0.1407, 0.3606], ["Si", 0.779, 0.5371, 0.4998], ["Si", 0.914, 0.124, 0.5737], ["Si", 0.061, 0.9263, 0.89], ["O", 0.3339, 0.3911, 0.2537], ["Ca", 0.0997, 0.8637, 0.2004], ["Ca", 0.6583, 0.0353, 0.5829], ["Si", 0.0484, 0.6011, 0.1599], ["O", 0.7698, 0.3979, 0.5222], ["O", 0.9385, 0.6742, 0.117], ["O", 0.96, 0.7463, 0.3745], ["O", 0.7315, 0.5201, 0.8309], ["Ca", 0.9794, 0.3555, 0.3928], ["O", 0.3413, 0.2233, 0.4825], ["O", 0.4727, 0.8451, 0.0573], ["Si", 0.3136, 0.8833, 0.4122], ["Ca", 0.5358, 0.2438, 0.7481], ["O", 0.1172, 0.6314, 0.473], ["O", 0.4493, 0.2883, 0.0989], ["O", 0.4238, 0.9326, 0.8723], ["O", 0.1541, 0.6499, 0.824], ["Ca", 0.6732, 0.6531, 0.9626], ["Ca", 0.0814, 0.8311, 0.5106], ["O", 0.9783, 0.0716, 0.3342], ["Ca", 0.7754, 0.0788, 0.8367], ["Si", 0.4709, 0.0053, 0.766], ["O", 0.0258, 0.839, 0.9928], ["O", 0.5963, 0.0541, 0.7742], ["O", 0.9953, 0.2191, 0.5253], ["O", 0.6299, 0.446, 0.0064], ["Si", 0.0865, 0.1295, 0.2709], ["O", 0.9508, 0.951, 0.8156], ["Si", 0.6504, 0.4776, 0.137], ["O", 0.0783, 0.4976, 0.0836], ["Si", 0.4793, 0.1766, 0.1674], ["Ca", 0.7814, 0.7045, 0.2713], ["O", 0.9807, 0.0036, 0.5994], ["O", 0.6232, 0.2367, 0.586], ["O", 0.8381, 0.7351, 0.9237], ["O", 0.8462, 0.0665, 0.0317], ["O", 0.9897, 0.2903, 0.8781], ["Si", 0.4021, 0.802, 0.6232], ["O", 0.8451, 0.8574, 0.1161], ["Ca", 0.0118, 0.1641, 0.0333], ["Ca", 0.8635, 0.6537, 0.7459], ["O", 0.2969, 0.8357, 0.5398], ["Ca", 0.1774, 0.2495, 0.5794], ["O", 0.1597, 0.4436, 0.8539], ["Ca", 0.5227, 0.6337, 0.4145], ["O", 0.8479, 0.1658, 0.6817], ["O", 0.1932, 0.8716, 0.3574], ["O", 0.0496, 0.2543, 0.2332], ["O", 0.7461, 0.6012, 0.6113], ["Si", 0.9138, 0.9148, 0.6862], ["O", 0.3951, 0.1632, 0.2718], ["O", 0.7126, 0.5747, 0.3916], ["Si", 0.4399, 0.8093, 0.9297], ["O", 0.9163, 0.5414, 0.4714], ["O", 0.6174, 0.7676, 0.311], ["O", 0.1459, 0.4092, 0.4717], ["O", 0.5261, 0.7251, 0.8759], ["Si", 0.0013, 0.6229, 0.4016], ["O", 0.463, 0.9184, 0.661], ["O", 0.5931, 0.9449, 0.4467], ["Ca", 0.8679, 0.3505, 0.7494], ["O", 0.0148, 0.5507, 0.2853], ["O", 0.5529, 0.4476, 0.5365], ["Ca", 0.569, 0.5728, 0.6909], ["O", 0.1124, 0.037, 0.9365], ["O", 0.3267, 0.7504, 0.7242], ["O", 0.5379, 0.4221, 0.8052], ["Si", 0.5309, 0.9556, 0.1082], ["O", 0.1557, 0.8666, 0.8109], ["Si", 0.8453, 0.092, 0.3405], ["Si", 0.7856, 0.9824, 0.1144], ["O", 0.7242, 0.3802, 0.1967], ["O", 0.4888, 0.7108, 0.5837]]}, "structure_after_r2scan": {"lattice_angstrom": [[11.661, -0.18, -0.073], [-0.18, 12.08, -0.146], [-0.073, -0.146, 12.075]], "sites_fractional": [["O", 0.8044, 0.2155, 0.3118], ["Ca", 0.2886, 0.1527, 0.9187], ["O", 0.4418, 0.0714, 0.0892], ["O", 0.5225, 0.9626, 0.2467], ["Si", 0.9169, 0.7829, 0.0288], ["O", 0.7036, 0.296, 0.836], ["Si", 0.637, 0.333, 0.508], ["Si", 0.6472, 0.4136, 0.8683], ["Si", 0.6865, 0.2728, 0.2694], ["O", 0.335, 0.5483, 0.4698], ["O", 0.1725, 0.6974, 0.1451], ["Ca", 0.3969, 0.3808, 0.4196], ["O", 0.3011, 0.7596, 0.9303], ["Si", 0.5512, 0.8716, 0.3409], ["O", 0.3592, 0.0107, 0.4291], ["O", 0.2079, 0.5196, 0.6517], ["Ca", 0.2278, 0.5861, 0.9896], ["Si", 0.2295, 0.76, 0.812], ["O", 0.6421, 0.9678, 0.0633], ["Si", 0.3263, 0.1344, 0.3992], ["O", 0.9861, 0.5069, 0.7165], ["O", 0.5311, 0.4658, 0.1916], ["O", 0.4187, 0.8138, 0.3614], ["O", 0.777, 0.0089, 0.2442], ["O", 0.6095, 0.3107, 0.3736], ["Si", 0.1167, 0.5279, 0.7514], ["O", 0.7179, 0.5881, 0.1365], ["O", 0.9635, 0.7983, 0.6614], ["Si", 0.1162, 0.3148, 0.8713], ["O", 0.3424, 0.4728, 0.0535], ["O", 0.3852, 0.1068, 0.7687], ["Si", 0.2086, 0.5252, 0.5142], ["O", 0.1881, 0.2504, 0.7777], ["O", 0.1652, 0.2807, 0.9934], ["O", 0.6042, 0.1877, 0.1971], ["O", 0.7806, 0.934, 0.6982], ["O", 0.8194, 0.0748, 0.4701], ["Ca", 0.163, 0.3824, 0.1546], ["Si", 0.4076, 0.4114, 0.1472], ["O", 0.1282, 0.0602, 0.17], ["O", 0.188, 0.1376, 0.3754], ["Si", 0.778, 0.5285, 0.4926], ["Si", 0.9123, 0.1188, 0.5728], ["Si", 0.0719, 0.9359, 0.8911], ["O", 0.327, 0.3988, 0.2529], ["Ca", 0.1816, 0.8806, 0.1631], ["Ca", 0.6576, 0.0266, 0.5877], ["Si", 0.0592, 0.6208, 0.1568], ["O", 0.7691, 0.3898, 0.5127], ["O", 0.9495, 0.7005, 0.1302], ["O", 0.95, 0.7368, 0.393], ["O", 0.7233, 0.5214, 0.8264], ["Ca", 0.9772, 0.3448, 0.402], ["O", 0.3487, 0.2209, 0.4999], ["O", 0.4427, 0.8511, 0.0705], ["Si", 0.3142, 0.8828, 0.4138], ["Ca", 0.5254, 0.2436, 0.7285], ["O", 0.1199, 0.627, 0.482], ["O", 0.4286, 0.2814, 0.1008], ["O", 0.4376, 0.9292, 0.8783], ["O", 0.1431, 0.6519, 0.8136], ["Ca", 0.683, 0.6483, 0.9661], ["Ca", 0.0715, 0.8385, 0.5058], ["O", 0.977, 0.0713, 0.3287], ["Ca", 0.7757, 0.0909, 0.8389], ["Si", 0.4701, 0.005, 0.7721], ["O", 0.0344, 0.8549, 0.9962], ["O", 0.596, 0.0635, 0.773], ["O", 0.9978, 0.2157, 0.5316], ["O", 0.6347, 0.435, 0.0032], ["Si", 0.0918, 0.131, 0.2759], ["O", 0.9586, 0.9635, 0.8192], ["Si", 0.6576, 0.4689, 0.1333], ["O", 0.069, 0.5167, 0.0746], ["Si", 0.4663, 0.1784, 0.1739], ["Ca", 0.7837, 0.7023, 0.2742], ["O", 0.9792, 0.0022, 0.6015], ["O", 0.6245, 0.2214, 0.5734], ["O", 0.8568, 0.7244, 0.9239], ["O", 0.8406, 0.0711, 0.0333], ["O", 0.9807, 0.2841, 0.8708], ["Si", 0.4032, 0.8006, 0.6228], ["O", 0.8274, 0.86, 0.0976], ["Ca", 0.0163, 0.1599, 0.0375], ["Ca", 0.8695, 0.6508, 0.7439], ["O", 0.2967, 0.8334, 0.5379], ["Ca", 0.1816, 0.2521, 0.5922], ["O", 0.1506, 0.4491, 0.8537], ["Ca", 0.5147, 0.6392, 0.4092], ["O", 0.8407, 0.1603, 0.6764], ["O", 0.1933, 0.8734, 0.3512], ["O", 0.0537, 0.2543, 0.2423], ["O", 0.7525, 0.5893, 0.6075], ["Si", 0.914, 0.9168, 0.6934], ["O", 0.3956, 0.172, 0.288], ["O", 0.7032, 0.5714, 0.392], ["Si", 0.4367, 0.8104, 0.9391], ["O", 0.9166, 0.5265, 0.4538], ["O", 0.6129, 0.7649, 0.2932], ["O", 0.1548, 0.4051, 0.473], ["O", 0.5269, 0.7239, 0.9011], ["Si", 0.0055, 0.6192, 0.4022], ["O", 0.4636, 0.9187, 0.6645], ["O", 0.6048, 0.9297, 0.4466], ["Ca", 0.8633, 0.3458, 0.7372], ["O", 0.0364, 0.5663, 0.2803], ["O", 0.5478, 0.4269, 0.5442], ["Ca", 0.5677, 0.5618, 0.6839], ["O", 0.1346, 0.0425, 0.9426], ["O", 0.3254, 0.7482, 0.7213], ["O", 0.5253, 0.4175, 0.8035], ["Si", 0.5153, 0.9598, 0.1155], ["O", 0.1573, 0.87, 0.8078], ["Si", 0.8412, 0.0877, 0.3377], ["Si", 0.775, 0.9841, 0.1087], ["O", 0.7313, 0.3748, 0.196], ["O", 0.4924, 0.7113, 0.5844]]}, "run_times": ["r²SCAN and HSE06 on the channel's crystal in our DFT code (4 atoms): 11 s on 16 vCPUs (Intel Xeon).", "melt, quench and vibrations of the glass with PET-MAD, 6 runs (117 atoms): 1,856 to 2,880 s each on 4 vCPUs (AMD EPYC).", "r²SCAN relaxation of the glass in our DFT code, 6 runs (117 atoms): 149 to 402 s each on 16 vCPUs (AMD EPYC).", "levels of the glass in our DFT code, once with HSE06 and twice with dielectric-dependent PBE0, 6 runs (117 atoms): 276 to 575 s each on 16 vCPUs (AMD EPYC).", "melt and quench of the insulator on the channel with PET-MAD, 10 runs (294 atoms): 819 to 5,974 s each on 16 vCPUs (AMD EPYC, Intel Xeon).", "r²SCAN relaxation of the stack in our DFT code, 10 runs (384 atoms): 336 to 819 s each on 16 vCPUs (AMD EPYC, Intel Xeon)."]}